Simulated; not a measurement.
{"series": "Permittivity and gap: perovskite AScO₃, stress-free", "what_changes": "A", "about": "These values are gathered from the members' own records, and the series may have further members that aren't given here. A pair of members is compared in the methods that have both. The methods disagree on it if two put it in opposite orders, each by more than any stated margin, and it's otherwise too close to tell if one is within that margin. Signs are counted likewise. A percentage is null where the mean size is within the margin. Agreement between methods doesn't show that they're right.", "quantities": [{"quantity": "1000 over the mean static permittivity", "methods_and_checks": ["DFT in VASP at 0 K, in small ordered cells, from structures that the learned potential PET-MAD proposed. Each functional has its own relaxations. A ferroelectric cell's permittivity is that of one frozen domain. So a dopant or strain that makes it more polar can lower it here, and yet raise it at room temperature, by bringing the Curie point nearer. No such permittivity has a check against measurements. Of the checks against measurements that bear on such cells, r²SCAN+rVV10 passed 2 and missed none, as the members' records say."], "members": [{"member": "Bi", "note": "By formal charges, its ions' shifts give a polarisation in µC/cm² of 73.3 in r²SCAN+rVV10, 71.8 in PBEsol and 0 in the LDA. The perovskite cell ends in another form in the LDA than in r²SCAN+rVV10 and PBEsol, so their values are for different structures, in which some distances differ by about 0.6 Å or more, even at one volume. Its own record lists a doubt.", "r²SCAN+rVV10": 23.5, "PBEsol": 23.9, "LDA": 13.9}, {"member": "Gd", "r²SCAN+rVV10": 40.9, "PBEsol": 39.1, "LDA": 41.7}, {"member": "La", "r²SCAN+rVV10": 33.6, "PBEsol": 31.8, "LDA": 33.6}, {"member": "Nd", "r²SCAN+rVV10": 41.8, "PBEsol": 39.7, "LDA": 42.2}, {"member": "Pr", "r²SCAN+rVV10": 41.5, "PBEsol": 39.5, "LDA": 41.9}, {"member": "Sm", "r²SCAN+rVV10": 41.7, "PBEsol": 39.7, "LDA": 42.3}, {"member": "Tb", "r²SCAN+rVV10": 40.1, "PBEsol": 38.4, "LDA": 41.2}, {"member": "Y", "r²SCAN+rVV10": 38.7, "PBEsol": 36.5, "LDA": 39.5}], "agreement": {"margin": 0.5, "all methods": {"on_each_member's_sign": {"agree": 8, "disagree": 0}, "on_each_pair's_order": {"agree": 22, "disagree": 0, "too_close_to_tell": 6}}, "PBEsol against r²SCAN+rVV10": {"on_each_member's_sign": {"agree": 8, "disagree": 0}, "on_each_pair's_order": {"agree": 24, "disagree": 0, "too_close_to_tell": 4}, "mean_difference": -1.65, "mean_absolute_difference_as_percent_of_the_mean_size": 4.6, "mean_absolute_difference_in_changes_between_members_as_percent_of_their_mean_size": 11.8}, "LDA against r²SCAN+rVV10": {"on_each_member's_sign": {"agree": 8, "disagree": 0}, "on_each_pair's_order": {"agree": 22, "disagree": 0, "too_close_to_tell": 6}, "mean_difference": -0.687, "mean_absolute_difference_as_percent_of_the_mean_size": 4.5, "mean_absolute_difference_in_changes_between_members_as_percent_of_their_mean_size": 45.2}}}, {"quantity": "the permittivity between fields of ±1 MV/cm along the most polarisable axis", "methods_and_checks": ["DFT in VASP at 0 K, in small ordered cells, from structures that the learned potential PET-MAD proposed. Each functional has its own relaxations. For such cells it has no check against measurements."], "members": [{"member": "Bi", "note": "The perovskite cell ends in another form in the LDA than in r²SCAN+rVV10 and PBEsol, so their values are for different structures, in which some distances differ by about 0.6 Å or more, even at one volume. Its own record lists a doubt.", "r²SCAN+rVV10": 44.0, "PBEsol": 42.2, "LDA": 125.0}, {"member": "Gd", "r²SCAN+rVV10": 26.8, "PBEsol": 28.5, "LDA": 25.9}, {"member": "La", "r²SCAN+rVV10": 29.7, "PBEsol": 32.3, "LDA": 30.4}, {"member": "Nd", "r²SCAN+rVV10": 23.8, "PBEsol": 25.3, "LDA": 23.6}, {"member": "Pr", "r²SCAN+rVV10": 24.3, "PBEsol": 25.4, "LDA": 24.0}, {"member": "Sm", "r²SCAN+rVV10": 24.7, "PBEsol": 26.3, "LDA": 24.3}, {"member": "Tb", "r²SCAN+rVV10": 28.4, "PBEsol": 29.9, "LDA": 27.0}, {"member": "Y", "r²SCAN+rVV10": 32.9, "PBEsol": 34.3, "LDA": 30.8}], "agreement": {"margin": 1.3, "all methods": {"on_each_member's_sign": {"agree": 8, "disagree": 0}, "on_each_pair's_order": {"agree": 22, "disagree": 0, "too_close_to_tell": 6}}, "PBEsol against r²SCAN+rVV10": {"on_each_member's_sign": {"agree": 8, "disagree": 0}, "on_each_pair's_order": {"agree": 24, "disagree": 0, "too_close_to_tell": 4}, "mean_difference": 1.2, "mean_absolute_difference_as_percent_of_the_mean_size": 5.6, "mean_absolute_difference_in_changes_between_members_as_percent_of_their_mean_size": 17.1}, "LDA against r²SCAN+rVV10": {"on_each_member's_sign": {"agree": 8, "disagree": 0}, "on_each_pair's_order": {"agree": 22, "disagree": 0, "too_close_to_tell": 6}, "mean_difference": 9.55, "mean_absolute_difference_as_percent_of_the_mean_size": 37.1, "mean_absolute_difference_in_changes_between_members_as_percent_of_their_mean_size": 295.7}}}, {"quantity": "the gap, in eV", "methods_and_checks": ["DFT in VASP at 0 K, in small ordered cells, from structures that the learned potential PET-MAD proposed. Each functional has its own relaxations, but for the hybrids and any G₀W₀, which are on the r²SCAN+rVV10 structures. Of the checks against measurements that bear on such cells, HSE06 passed 1 and missed none, as the members' records say."], "members": [{"member": "Bi", "note": "The perovskite cell ends in another form in the LDA than in r²SCAN+rVV10 and PBEsol, so their values are for different structures, in which some distances differ by about 0.6 Å or more, even at one volume. Its own record lists a doubt.", "r²SCAN+rVV10": 3.51, "PBEsol": 3.08, "LDA": 2.84, "HSE06": 4.25, "dielectric-dependent hybrid": 4.34}, {"member": "Gd", "r²SCAN+rVV10": 5.05, "PBEsol": 4.49, "LDA": 4.46, "HSE06": 6.33, "dielectric-dependent hybrid": 6.63}, {"member": "La", "r²SCAN+rVV10": 4.51, "PBEsol": 3.93, "LDA": 3.89, "HSE06": 5.87, "dielectric-dependent hybrid": 6.06}, {"member": "Nd", "r²SCAN+rVV10": 4.92, "PBEsol": 4.37, "LDA": 4.34, "HSE06": 6.16, "dielectric-dependent hybrid": 6.43}, {"member": "Pr", "r²SCAN+rVV10": 4.88, "PBEsol": 4.33, "LDA": 4.3, "HSE06": 6.09, "dielectric-dependent hybrid": 6.34}, {"member": "Sm", "r²SCAN+rVV10": 4.98, "PBEsol": 4.43, "LDA": 4.41, "HSE06": 6.25, "dielectric-dependent hybrid": 6.53}, {"member": "Tb", "r²SCAN+rVV10": 5.07, "PBEsol": 4.51, "LDA": 4.49, "HSE06": 6.36, "dielectric-dependent hybrid": 6.68}, {"member": "Y", "r²SCAN+rVV10": 5.06, "PBEsol": 4.51, "LDA": 4.48, "HSE06": 6.36, "dielectric-dependent hybrid": 6.69}], "agreement": {"margin": 0.02, "all methods": {"on_each_member's_sign": {"agree": 8, "disagree": 0}, "on_each_pair's_order": {"agree": 25, "disagree": 0, "too_close_to_tell": 3}}, "PBEsol against r²SCAN+rVV10": {"on_each_member's_sign": {"agree": 8, "disagree": 0}, "on_each_pair's_order": {"agree": 25, "disagree": 0, "too_close_to_tell": 3}, "mean_difference": -0.541, "mean_absolute_difference_as_percent_of_the_mean_size": 11.4, "mean_absolute_difference_in_changes_between_members_as_percent_of_their_mean_size": 7.9}, "LDA against r²SCAN+rVV10": {"on_each_member's_sign": {"agree": 8, "disagree": 0}, "on_each_pair's_order": {"agree": 25, "disagree": 0, "too_close_to_tell": 3}, "mean_difference": -0.596, "mean_absolute_difference_as_percent_of_the_mean_size": 12.6, "mean_absolute_difference_in_changes_between_members_as_percent_of_their_mean_size": 6.5}, "HSE06 against r²SCAN+rVV10": {"on_each_member's_sign": {"agree": 8, "disagree": 0}, "on_each_pair's_order": {"agree": 25, "disagree": 0, "too_close_to_tell": 3}, "mean_difference": 1.21, "mean_absolute_difference_as_percent_of_the_mean_size": 25.5, "mean_absolute_difference_in_changes_between_members_as_percent_of_their_mean_size": 34.8}, "dielectric-dependent hybrid against r²SCAN+rVV10": {"on_each_member's_sign": {"agree": 8, "disagree": 0}, "on_each_pair's_order": {"agree": 25, "disagree": 0, "too_close_to_tell": 3}, "mean_difference": 1.46, "mean_absolute_difference_as_percent_of_the_mean_size": 30.9, "mean_absolute_difference_in_changes_between_members_as_percent_of_their_mean_size": 46.1}}}]}